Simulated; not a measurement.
{"formula": "CuSbOSe", "space_group": "Pmc2_1", "property": "electric field gradients and quadrupole couplings", "method": {"name": "r²SCAN", "program": "dft", "known_error": "In our tests on 74 crystals, 83 quadrupole couplings of various elements lay typically 10% from the measured ones, and within 25% four times in five, though small ones can be far off."}, "notes": ["The gradients are for atoms at rest. Vzz is the tensor's principal value of largest size. A coupling is the size of eQVzz/h, for the isotope's tabulated quadrupole moment Q (Stone, IAEA, INDC(NDS)-0833, 2021). A site's number counts its element's sites in the structure's order.", "Spin–orbit coupling is left out, which can move the gradients at and beside Sb. In our tests it moved some heavy elements' by next to nothing, and Bi's in Bi₂Se₃ by over half.", "The remaining notes are on the crystal's structure and ground state.", "r²SCAN puts Cu's and Ag's filled d levels too high, so such a compound's gap is typically 0.6 to 1.1 eV too narrow, and can close."], "structure": {"cell": {"a": 10.678, "b": 9.776, "c": 5.69}, "sites": [["Cu", "4c", 0.1265, 0.0341, 0], ["Cu", "4c", 0.3277, 0.0353, 0.3132], ["Sb", "2a", 0, 0.3343, 0.6954], ["Sb", "2b", 0.5, 0.3223, 0.5722], ["Sb", "4c", 0.254, 0.4012, 0.1265], ["O", "4c", 0.1428, 0.4725, 0.8238], ["O", "4c", 0.3655, 0.4572, 0.4497], ["Se", "2a", 0, 0.2213, 0.1126], ["Se", "2b", 0.5, 0.1701, 0.1922], ["Se", "4c", 0.2327, 0.1614, 0.6435]], "relaxed_in": "r²SCAN", "starting_structure": "a calculated one from the Open Quantum Materials Database"}, "values": {"sites": {"Cu1": {"Vzz_1e21_V_per_m2": 5.78, "asymmetry": 0.43, "Vzz_axis": "at 80° to its shortest bond (to Se)", "isotope": "63Cu", "quadrupole_coupling_size_MHz": 30.7, "highest_NQR_line_MHz": 15.8}, "Cu2": {"Vzz_1e21_V_per_m2": 6.63, "asymmetry": 0.4, "Vzz_axis": "at 87° to its shortest bond (to Se)", "isotope": "63Cu", "quadrupole_coupling_size_MHz": 35.3, "highest_NQR_line_MHz": 18.1}, "Sb1": {"Vzz_1e21_V_per_m2": -31.6, "asymmetry": 0.12, "isotope": "121Sb", "quadrupole_coupling_size_MHz": 415, "highest_NQR_line_MHz": 124}, "Sb2": {"Vzz_1e21_V_per_m2": -34.7, "asymmetry": 0.34, "isotope": "121Sb", "quadrupole_coupling_size_MHz": 455, "highest_NQR_line_MHz": 134}, "Sb3": {"Vzz_1e21_V_per_m2": -26.1, "asymmetry": 0.34, "isotope": "121Sb", "quadrupole_coupling_size_MHz": 343, "highest_NQR_line_MHz": 101}, "O1": {"Vzz_1e21_V_per_m2": -8.14, "asymmetry": 0.58, "isotope": "17O", "quadrupole_coupling_size_MHz": 5.04, "highest_NQR_line_MHz": 1.43}, "O2": {"Vzz_1e21_V_per_m2": -8.63, "asymmetry": 0.69, "isotope": "17O", "quadrupole_coupling_size_MHz": 5.34, "highest_NQR_line_MHz": 1.49}, "Se1": {"Vzz_1e21_V_per_m2": 19.7, "asymmetry": 0.7}, "Se2": {"Vzz_1e21_V_per_m2": 25.3, "asymmetry": 0.12}, "Se3": {"Vzz_1e21_V_per_m2": 7.15, "asymmetry": 0.79}}}, "ground_state": {"method": "r²SCAN", "program": "dft", "energy_above_hull_meV_per_atom": 56, "magnetic_order": "none"}, "notes_on_the_results": {"notes": ["By Löwdin's projections, Cu1's d orbitals hold 9.82 electrons, and dxy + dx²−y² − (dxz + dyz)/2 − dz² is −0.04, with z along the axis of Vzz; Cu2's d orbitals hold 9.82 electrons, and dxy + dx²−y² − (dxz + dyz)/2 − dz² is −0.05, with z along the axis of Vzz. These counts move charge from anions to cations, so they compare only between sites with like neighbours, and to about 0.03 electron. A positive imbalance makes Vzz more positive, but uneven p orbitals, which aren't counted, often outweigh it."]}, "run_times": {"this_property": ["r²SCAN single point with electric field gradients (32 atoms, 72 k-points): 28 s on 16 vCPUs (AMD EPYC).", "r²SCAN single point (32 atoms, 72 k-points): 67 s on 16 vCPUs (AMD EPYC).", "Together these used 25 vCPU-minutes."]}}